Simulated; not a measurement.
{"series": "Guests put into the same voids of amorphous Cu₅₀Ta₅₀, in which only the guest changes", "guest": "Y", "host": "amorphous Cu₅₀Ta₅₀", "what": "One extra Y atom, put in turn into each cell's roomiest void and the roomiest that lies 4.5 Å or more from that, and the lowest way that was found out of the place in which it comes to rest. That can be the site of a host atom, which it has pushed away. These are single hops, often uphill or with neighbours moving too, and not a path across the film.", "method": "Plane-wave PAW DFT in our DFT code, in neutral cells at the host's own lattice, with a Gaussian smearing of 0.1 eV and no vibrational terms. r²SCAN relaxed the atoms to about 0.025 eV/Å, and ran climbing-image elastic bands to 0.06, at the one k-point (¼, ¼, ¼) and without the program's default test that a top has only one unstable direction. Its energies are single points with a search for lower electronic states, on a shifted 2×2×2 mesh, with a smooth cutoff centred on 510 eV, and are extrapolated to no smearing. PBEsol and RPBE have the same structures, scaled to the host's volume in that functional, with no relaxation or search of their own, so a very low barrier can come out negative. They start from r²SCAN's state, or for a foreign guest from V to Ni afresh, with a moment on it.", "search": "The learned potential PET-MAD-S 1.6 let the guest fall, up to six times, to any lower state that it found within 2 Å or behind a barrier under 0.3 eV. It then pulled it in up to 16 directions until it rested in a well 2 Å or more away, and relaxed up to six of those paths. r²SCAN ran up to four of the lowest. From r²SCAN's start, another learned potential then made bands to up to 32 points around the guest, and r²SCAN ran up to three of the lowest. Where r²SCAN met a lower start, both searches proposed again from there, for up to six rounds in all. r²SCAN's lowest band from the last start that moves the guest 1.8 Å or more is given, with any that ends in a well preferred.", "definitions": "The solution energy is the cell's with the guest, less the host's and that of an atom of the guest's element. Where the host relaxed to a lower state once the guest was taken out, that state is the reference (host_settled_by_eV). The barrier is the path's top over its start, and the top over the element is the sum of those two. Any settling of the glass along the path counts in its top and end. An element's reference is its crystal, relaxed in each functional: hexagonal close-packed Y (μB an atom: 0.7 in r²SCAN, though the real metal is no magnet). A rate is (kT/h) exp(−barrier/kT), with that prefactor assumed, for a guest that is already at the start. It ignores the hop back, and so is no rate of diffusion. Neighbours lie within 0.45 Å of the sum of the two covalent radii. Charges and volumes are Bader's, and are null where the program warned of unstable basins at or beside the guest, and for Be, whose charges proved erratic. Moments are Hirshfeld's, and in a host that is otherwise no magnet a small one on the cell alone may be an artefact. atoms_near lists those within 3.6 Å of the guest, by their x, y and z from it in Å. band is at the one k-point, and gives each image's distance of the guest from its start in Å, and its energy in eV. Of the other bands, an unfinished one was usually stopped as too high, so its top is no saddle, and one to no well ends under 0.05 eV below its top. band's_warnings are the program's own codes. estimated_change_at_a_relaxed_volume_eV comes from the pressures and the bulk modulus, and isn't included in any value.", "lab_check": "This missed its check. In 16 scored cases in glasses of metals alone, the main method's mean barrier was on average 48% from the measured activation energy of diffusion (Hahn et al., 1987; Dörner and Mehrer, 1991; Sharma et al., 1994; Faupel et al., 2003; Rigoni et al., 2024), and too low in all, where our mark was 20%. So these single hops' barriers and rates shouldn't be taken for those of long-range diffusion. Changes between guests in one glass were off by a mean of 0.18 eV, or 65% of their measured size, and 8 of the 8 over 0.3 eV had the right sign. Ag's mean barrier in CuZr was 32% over a doubtful measurement that we had set aside beforehand. No solution energy was checked.", "known_errors": "Sites differ, so in nitrides and carbides a case's mean solution energy has a standard error of about 0.24 eV (34% of its typical size), and its mean barrier one of 0.23 eV (18%). In other hosts those are 0.16 eV (26%) and 0.18 eV (16%). A missed path leaves a barrier too high, and a missed site leaves a solution energy too high and usually its barrier too low. A settling of the glass that no run exposed counts as binding, and leaves a solution energy too low. The later rounds of the search lowered the first round's top by over 0.1 eV in 161 of 791 voids. In 5% of hops the motion across the top is chiefly the host's, so the barrier of the guest's own step may differ. In 15 cases, a search twice as hard from another seed moved 90 solution energies by a mean of 0.24 eV (31% of their mean size): 22 down and 14 up by over 0.1 eV, and at worst by 2.0. It moved 88 barriers by a mean of 0.29 eV (22% of their mean size): 22 down and 24 up by over 0.1 eV, and at worst by 2.5. It moved those 15 cases' mean barriers by a mean of 0.16 eV (12% of their mean size). Going from the one k-point to the mesh moved 1309 barriers of voids and vacancies by a mean of 0.05 eV (5% of their mean size), and a 3×3×3 mesh then moved 16 voids' barriers by a mean of 0.02 eV (1% of their mean size). VASP's r²SCAN, on the same structures, differed from 23 barriers by a mean of 0.005 eV (0.5% of their mean size). The test of a top's order left 13 voids' barriers unchanged, 12 of them in metallic glasses. Three more, in trial cells of nitrides, gave no comparison, as the repeat found a lower start. No larger cell was tried.", "the_host": {"cells": "3 periodic cells with no surface, chosen from four or five for a low energy and no strong Bragg peak, though so small a cell can be partly ordered or demixed. Learned potentials quenched them from the melt (NEP89, under 1 GPa, at about 2 K/ps; PET-MAD-S 1.6 at about 50 K/ps). The learned PET-MAD-S 1.6 annealed each briefly and kept whichever of 550 or more local disturbances, swaps of unlike atoms among them, lowered it, and r²SCAN relaxed it to about zero stress. Such a glass can still settle further, and a deposited film can be more porous, less pure or crystalline.", "atoms_in_a_cell": {"Cu": 50, "Ta": 50}, "in_r²SCAN_without_spin": {"density_g_cm3": 13.54, "one_cell's_rough_bulk_modulus_GPa": 190, "states_at_the_Fermi_level_per_eV_and_atom": 0.66}}, "over_the_voids": {"solution_energy_eV": {"count": 6, "mean": {"r²SCAN": 0.89, "PBEsol": 0.81, "RPBE": 0.75}, "r²SCAN's_range": [0.27, 1.79], "r²SCAN's_standard_error": 0.24, "methods'_agreement_beyond_0.05_eV": {"on_each_member's_sign": {"agree": 6, "disagree": 0}, "on_each_pair's_order": {"agree": 14, "disagree": 1}}}, "barrier_eV": {"count": 6, "mean": {"r²SCAN": 1.8, "PBEsol": 1.77, "RPBE": 1.65}, "r²SCAN's_range": [0.57, 3.53], "r²SCAN's_standard_error": 0.51, "methods'_agreement_beyond_0.05_eV": {"on_each_member's_sign": {"agree": 6, "disagree": 0}, "on_each_pair's_order": {"agree": 14, "disagree": 1}}}, "top_over_the_element_eV": {"count": 6, "mean": {"r²SCAN": 2.69, "PBEsol": 2.58, "RPBE": 2.4}, "r²SCAN's_range": [1.44, 4.89], "r²SCAN's_standard_error": 0.52, "methods'_agreement_beyond_0.05_eV": {"on_each_member's_sign": {"agree": 6, "disagree": 0}, "on_each_pair's_order": {"agree": 15, "disagree": 0}}}}, "voids": [{"cell": 1, "took_the_site_of_a_host_atom": "Ta", "solution_energy_eV": {"r²SCAN": 0.37, "PBEsol": 0.32, "RPBE": 0.19}, "barrier_eV": {"r²SCAN": 3.09, "PBEsol": 2.97, "RPBE": 2.7}, "top_over_the_element_eV": {"r²SCAN": 3.46, "PBEsol": 3.29, "RPBE": 2.89}, "end_over_start_eV": {"r²SCAN": 2.13, "PBEsol": 2.0, "RPBE": 1.75}, "log10_of_the_hop's_rate_per_s": {"100 °C": {"r²SCAN": -28.9, "PBEsol": -27.2, "RPBE": -23.5, "spread": 5.4}, "400 °C": {"r²SCAN": -10.0, "PBEsol": -9.1, "RPBE": -7.0, "spread": 3.0}}, "in_r²SCAN": {"start's_distance_from_the_void_Å": 3.1, "at_the_start": {"neighbours": {"Cu": {"count": 11, "shortest_Å": 2.63, "mean_Å": 2.89}, "Ta": {"count": 5, "shortest_Å": 2.99, "mean_Å": 3.29}}, "charge_e": 1.55, "volume_Å³": 13.7, "moment_μB": 0.0, "atoms_near": "Cu -2.15 1.12 -1.02; Cu -1.09 -0.77 2.41; Cu 1.36 -2.01 1.30; Cu -1.75 -1.68 -1.34; Cu 1.05 2.33 1.20; Cu 1.02 0.12 2.65; Cu 2.65 0.47 1.02; Cu -1.49 2.30 0.97; Cu -2.74 -0.75 0.74; Ta 0.47 0.93 -2.80; Ta 2.54 -0.95 -1.49; Cu 2.28 1.90 -0.91; Cu 0.13 -1.64 -2.93; Ta -1.20 -2.93 1.20; Ta 0.40 -3.29 -1.03; Ta -0.17 3.29 -1.18"}, "host_atoms_displaced_over_1_Å_at_the_start": {"Cu": 3, "Ta": 2}, "rise_in_the_cell's_pressure_on_insertion_GPa": 3.62, "estimated_change_at_a_relaxed_volume_eV": {"solution_energy": -0.32, "barrier": -0.13}, "at_the_top": {"neighbours": {"Cu": {"count": 8, "shortest_Å": 2.5, "mean_Å": 3.01}, "Ta": {"count": 7, "shortest_Å": 2.75, "mean_Å": 3.17}}, "charge_e": 1.23, "volume_Å³": 14.3, "moment_μB": 0.0, "atoms_near": "Cu -0.63 1.08 2.17; Cu 1.04 -0.83 2.22; Cu 1.97 1.72 -0.47; Ta -1.42 -0.49 -2.31; Cu -2.07 -1.16 1.42; Ta 0.95 -2.41 -0.99; Ta -1.85 2.17 -0.55; Cu 1.57 -0.33 -2.58; Ta 3.14 -0.57 0.06; Ta 0.61 2.23 -2.40; Cu -0.19 -3.01 1.72; Cu -3.46 -0.17 -0.32; Ta 2.41 1.58 2.13; Cu -3.00 1.10 1.64"}, "moving_most_across_the_top": "Cu, 2.8 Å from the guest", "at_the_end": {"neighbours": {"Cu": {"count": 9, "shortest_Å": 2.42, "mean_Å": 2.99}, "Ta": {"count": 7, "shortest_Å": 2.78, "mean_Å": 3.25}}, "charge_e": 1.35, "volume_Å³": 14.1, "moment_μB": 0.0}, "jump_Å": 2.13, "neighbours_left_behind": 6, "other_atoms_that_moved_over_1_Å": ["Cu 3.2", "Cu 1.7", "Cu 1.7", "Cu 1.5"], "band": [[0.0, 0.0], [0.1, 0.12], [0.4, 0.63], [0.8, 1.59], [1.3, 2.51], [1.8, 2.88], [2.1, 2.96], [2.4, 2.82], [2.5, 2.56], [2.3, 2.23], [2.1, 2.07]], "other_bands'_tops_eV": ["3.33 (unfinished)", "3.46 (unfinished)"], "moved_with_spin": false, "rise_in_the_cell's_pressure_from_start_to_top_GPa": 0.68}}, {"cell": 1, "took_the_site_of_a_host_atom": "Ta", "solution_energy_eV": {"r²SCAN": 1.36, "PBEsol": 1.2, "RPBE": 1.0}, "barrier_eV": {"r²SCAN": 3.53, "PBEsol": 3.55, "RPBE": 3.22}, "top_over_the_element_eV": {"r²SCAN": 4.89, "PBEsol": 4.74, "RPBE": 4.22}, "end_over_start_eV": {"r²SCAN": 1.9, "PBEsol": 2.02, "RPBE": 1.9}, "log10_of_the_hop's_rate_per_s": {"100 °C": {"r²SCAN": -34.8, "PBEsol": -35.0, "RPBE": -30.6, "spread": 4.4}, "400 °C": {"r²SCAN": -13.3, "PBEsol": -13.4, "RPBE": -10.9, "spread": 2.5}}, "in_r²SCAN": {"start's_distance_from_the_void_Å": 1.9, "at_the_start": {"neighbours": {"Cu": {"count": 7, "shortest_Å": 2.61, "mean_Å": 2.83}, "Ta": {"count": 9, "shortest_Å": 2.98, "mean_Å": 3.37}}, "charge_e": 1.47, "volume_Å³": 14.2, "moment_μB": 0.0, "atoms_near": "Cu -0.24 -0.31 2.58; Cu 1.60 1.98 -0.97; Cu -0.47 1.57 -2.25; Cu 0.40 -2.38 -1.45; Cu -0.63 2.77 -0.11; Cu 1.23 -0.38 -2.54; Ta -1.64 -2.36 0.80; Ta -2.00 -1.00 -2.03; Ta 2.61 -0.26 1.55; Cu -2.65 1.63 -0.78; Ta 0.84 2.09 2.35; Ta 3.36 0.03 -0.96; Ta -2.04 1.90 2.13"}, "host_atoms_displaced_over_1_Å_at_the_start": {"Ta": 2}, "rise_in_the_cell's_pressure_on_insertion_GPa": 3.73, "estimated_change_at_a_relaxed_volume_eV": {"solution_energy": -0.34, "barrier": -0.31}, "at_the_top": {"neighbours": {"Cu": {"count": 6, "shortest_Å": 2.63, "mean_Å": 2.87}, "Ta": {"count": 9, "shortest_Å": 2.92, "mean_Å": 3.47}}, "charge_e": 1.38, "volume_Å³": 15.1, "moment_μB": 0.0, "atoms_near": "Cu 0.26 2.61 -0.15; Cu 0.65 1.14 -2.33; Cu 0.82 -0.84 2.52; Cu 2.40 1.22 -0.73; Ta -0.65 -1.56 -2.38; Cu 1.47 -2.43 -0.69; Ta -0.62 -2.78 0.93; Ta -1.08 1.20 2.55; Ta -2.83 -0.74 1.06; Ta 1.81 1.58 2.33; Cu 2.23 -0.94 -2.45"}, "moving_most_across_the_top": "the guest", "at_the_end": {"neighbours": {"Cu": {"count": 8, "shortest_Å": 2.63, "mean_Å": 3.1}, "Ta": {"count": 9, "shortest_Å": 2.91, "mean_Å": 3.31}}, "charge_e": 1.41, "volume_Å³": 14.8, "moment_μB": 0.0}, "jump_Å": 2.39, "neighbours_left_behind": 6, "other_atoms_that_moved_over_1_Å": ["Cu 2.8", "Cu 2.3", "Ta 1.7", "Cu 1.3", "Ta 1.3"], "band": [[0.0, 0.0], [0.1, 0.75], [0.1, 3.37], [0.1, 2.88], [1.2, 3.45], [2.2, 2.42], [2.4, 1.78]], "other_bands'_tops_eV": ["2.95 (to no well)", "3.80 (unfinished)", "4.08 (unfinished)", "4.41 (unfinished)"], "moved_with_spin": false, "rise_in_the_cell's_pressure_from_start_to_top_GPa": 1.43}}, {"cell": 2, "took_the_site_of_a_host_atom": "Cu", "solution_energy_eV": {"r²SCAN": 0.27, "PBEsol": 0.24, "RPBE": 0.32}, "barrier_eV": {"r²SCAN": 1.53, "PBEsol": 1.49, "RPBE": 1.3}, "top_over_the_element_eV": {"r²SCAN": 1.8, "PBEsol": 1.73, "RPBE": 1.62}, "end_over_start_eV": {"r²SCAN": 1.01, "PBEsol": 0.97, "RPBE": 0.79}, "log10_of_the_hop's_rate_per_s": {"100 °C": {"r²SCAN": -7.8, "PBEsol": -7.2, "RPBE": -4.7, "spread": 3.1}, "400 °C": {"r²SCAN": 1.7, "PBEsol": 2.0, "RPBE": 3.4, "spread": 1.7}}, "in_r²SCAN": {"start's_distance_from_the_void_Å": 1.4, "at_the_start": {"neighbours": {"Cu": {"count": 12, "shortest_Å": 2.59, "mean_Å": 2.9}, "Ta": {"count": 4, "shortest_Å": 3.0, "mean_Å": 3.45}}, "charge_e": 1.57, "volume_Å³": 13.9, "moment_μB": 0.0, "atoms_near": "Cu -2.57 0.13 0.31; Cu 1.67 1.93 0.61; Cu 1.36 -2.02 -1.16; Cu -0.57 2.37 1.24; Cu 2.28 -0.06 1.68; Cu 1.04 -0.21 -2.72; Cu 0.24 0.63 2.84; Cu -0.89 -1.34 -2.45; Cu 2.64 0.50 -1.21; Ta -1.28 -2.71 -0.14; Cu -2.10 0.80 -2.06; Cu 0.27 2.25 -2.06; Ta -0.43 -2.20 2.64; Cu -2.23 0.12 2.69; Ta 1.87 -2.66 1.33"}, "host_atoms_displaced_over_1_Å_at_the_start": {"Cu": 5}, "rise_in_the_cell's_pressure_on_insertion_GPa": 3.36, "estimated_change_at_a_relaxed_volume_eV": {"solution_energy": -0.28, "barrier": -0.05}, "at_the_top": {"neighbours": {"Cu": {"count": 10, "shortest_Å": 2.57, "mean_Å": 2.87}, "Ta": {"count": 5, "shortest_Å": 2.85, "mean_Å": 3.2}}, "charge_e": 1.47, "volume_Å³": 13.6, "moment_μB": 0.0, "atoms_near": "Cu 2.55 0.20 0.20; Cu -0.92 1.59 1.85; Cu -2.24 0.37 -1.36; Cu 0.05 0.46 -2.62; Cu -0.47 2.67 -0.33; Cu 1.59 1.94 -1.21; Ta -0.37 -2.48 1.35; Cu -2.60 -0.07 1.45; Ta -0.95 -2.45 -1.72; Cu 1.50 2.40 1.37; Ta 1.93 -2.50 -0.18; Cu -2.75 -1.71 -0.12; Ta 1.91 -1.08 2.45; Cu 1.44 -1.59 -2.55; Ta -0.93 -0.26 3.45"}, "moving_most_across_the_top": "Cu, 2.6 Å from the guest", "at_the_end": {"neighbours": {"Cu": {"count": 14, "shortest_Å": 2.67, "mean_Å": 3.01}, "Ta": {"count": 3, "shortest_Å": 2.94, "mean_Å": 3.26}}, "charge_e": 1.59, "volume_Å³": 13.9, "moment_μB": 0.0}, "jump_Å": 2.85, "neighbours_left_behind": 8, "other_atoms_that_moved_over_1_Å": ["Cu 3.3", "Cu 3.0", "Cu 1.5", "Cu 1.2"], "band": [[0.0, 0.0], [0.5, 0.55], [1.1, 1.41], [1.5, 1.62], [1.9, 1.54], [2.3, 1.13], [2.9, 0.96]], "other_bands'_tops_eV": ["2.28 (unfinished)", "2.30 (unfinished)", "2.80 (unfinished)"], "moved_with_spin": false, "rise_in_the_cell's_pressure_from_start_to_top_GPa": 0.27}}, {"cell": 2, "took_the_site_of_a_host_atom": "Cu", "solution_energy_eV": {"r²SCAN": 1.79, "PBEsol": 1.64, "RPBE": 1.66}, "barrier_eV": {"r²SCAN": 0.64, "PBEsol": 0.66, "RPBE": 0.63}, "top_over_the_element_eV": {"r²SCAN": 2.43, "PBEsol": 2.3, "RPBE": 2.29}, "end_over_start_eV": {"r²SCAN": 0.07, "PBEsol": 0.14, "RPBE": 0.05}, "log10_of_the_hop's_rate_per_s": {"100 °C": {"r²SCAN": 4.3, "PBEsol": 3.9, "RPBE": 4.4, "spread": 0.5}, "400 °C": {"r²SCAN": 8.4, "PBEsol": 8.2, "RPBE": 8.4, "spread": 0.2}}, "in_r²SCAN": {"start's_distance_from_the_void_Å": 2.9, "at_the_start": {"neighbours": {"Cu": {"count": 7, "shortest_Å": 2.61, "mean_Å": 2.82}, "Ta": {"count": 6, "shortest_Å": 2.93, "mean_Å": 3.07}}, "charge_e": 1.36, "volume_Å³": 14.1, "moment_μB": 0.0, "atoms_near": "Cu 1.10 -0.46 -2.32; Cu -2.54 0.53 0.36; Cu -1.59 -1.64 1.34; Cu 1.05 2.06 -1.76; Cu 1.23 1.99 1.76; Ta 2.79 0.84 -0.30; Cu 2.33 -1.83 -0.25; Ta 1.06 -1.68 2.29; Ta -1.60 -2.07 -1.61; Cu 0.21 -3.07 0.11; Ta -0.83 0.86 2.88; Ta -1.55 0.49 -2.67; Ta -0.69 3.05 0.19"}, "host_atoms_displaced_over_1_Å_at_the_start": {"Cu": 3}, "rise_in_the_cell's_pressure_on_insertion_GPa": 3.37, "estimated_change_at_a_relaxed_volume_eV": {"solution_energy": -0.28, "barrier": -0.04}, "at_the_top": {"neighbours": {"Cu": {"count": 9, "shortest_Å": 2.48, "mean_Å": 3.01}, "Ta": {"count": 6, "shortest_Å": 2.86, "mean_Å": 3.17}}, "charge_e": 1.32, "volume_Å³": 14.3, "moment_μB": 0.0, "atoms_near": "Cu -0.09 1.90 1.58; Cu -0.90 -1.26 -2.05; Cu 2.57 -1.15 0.47; Ta 2.05 -0.08 -2.00; Ta -0.13 -2.60 1.30; Cu 1.11 -2.47 -1.17; Ta -2.16 0.36 1.98; Cu -0.06 1.37 -2.67; Cu 1.56 0.35 2.56; Ta -1.85 2.37 -0.73; Ta 2.74 1.54 0.48; Cu -2.49 -2.02 0.23; Cu -3.32 0.02 -0.72; Cu 0.48 3.56 0.02"}, "moving_most_across_the_top": "Cu, 2.6 Å from the guest", "at_the_end": {"neighbours": {"Cu": {"count": 8, "shortest_Å": 2.62, "mean_Å": 2.89}, "Ta": {"count": 7, "shortest_Å": 2.9, "mean_Å": 3.27}}, "charge_e": 1.45, "volume_Å³": 14.0, "moment_μB": 0.0}, "jump_Å": 2.48, "neighbours_left_behind": 6, "other_atoms_that_moved_over_1_Å": ["Cu 2.9", "Cu 2.8", "Ta 2.6"], "band": [[0.0, 0.0], [0.3, 0.15], [0.8, 0.22], [1.2, 0.3], [0.5], [1.8, 0.31], [2.0, 0.21], [2.0, 0.4], [2.1, 0.37], [2.3, 0.05], [2.5, -0.1]], "other_bands'_tops_eV": ["0.97", "0.66 (unfinished)"], "moved_with_spin": false, "rise_in_the_cell's_pressure_from_start_to_top_GPa": 0.24}}, {"cell": 3, "took_the_site_of_a_host_atom": "Ta", "doubts": ["Some of these results are doubtful; see the notes after them."], "solution_energy_eV": {"r²SCAN": 0.68, "PBEsol": 0.59, "RPBE": 0.56}, "barrier_eV": {"r²SCAN": 1.44, "PBEsol": 1.46, "RPBE": 1.46}, "top_over_the_element_eV": {"r²SCAN": 2.12, "PBEsol": 2.06, "RPBE": 2.02}, "end_over_start_eV": {"r²SCAN": 1.14, "PBEsol": 1.14, "RPBE": 1.14}, "log10_of_the_hop's_rate_per_s": {"100 °C": {"r²SCAN": -6.5, "PBEsol": -6.9, "RPBE": -6.8, "spread": 0.4}, "400 °C": {"r²SCAN": 2.4, "PBEsol": 2.2, "RPBE": 2.2, "spread": 0.2}}, "in_r²SCAN": {"start's_distance_from_the_void_Å": 1.9, "at_the_start": {"neighbours": {"Cu": {"count": 8, "shortest_Å": 2.53, "mean_Å": 2.96}, "Ta": {"count": 8, "shortest_Å": 2.79, "mean_Å": 3.22}}, "charge_e": 1.4, "volume_Å³": 14.0, "moment_μB": 0.0, "atoms_near": "Cu 0.19 -1.08 2.28; Cu -0.34 2.28 -1.54; Ta -2.47 0.74 -1.05; Cu -0.30 0.03 -2.78; Cu -0.12 -2.81 0.46; Cu -1.57 -1.85 -1.61; Ta 2.48 -1.59 0.75; Ta 0.51 2.90 0.93; Ta 2.49 -0.29 -1.89; Cu -2.61 -1.63 0.68; Ta 2.45 1.14 1.68; Cu -1.99 2.26 1.02; Ta 1.01 -2.43 -1.99; Cu 2.52 2.22 -0.81"}, "host_atoms_displaced_over_1_Å_at_the_start": {"Cu": 2, "Ta": 1}, "rise_in_the_cell's_pressure_on_insertion_GPa": 3.52, "estimated_change_at_a_relaxed_volume_eV": {"solution_energy": -0.3, "barrier": -0.05}, "at_the_top": {"neighbours": {"Cu": {"count": 8, "shortest_Å": 2.65, "mean_Å": 2.94}, "Ta": {"count": 7, "shortest_Å": 2.89, "mean_Å": 3.23}}, "charge_e": 1.42, "volume_Å³": 14.4, "moment_μB": 0.0, "atoms_near": "Cu 1.36 -0.09 2.27; Cu -1.51 -1.96 1.13; Cu 0.20 0.56 -2.75; Cu 1.10 2.39 -1.12; Ta 1.03 -2.70 0.20; Ta -1.98 1.48 -1.56; Cu -1.01 -1.38 -2.41; Cu -1.19 0.74 2.65; Ta -1.03 2.79 0.93; Ta 3.11 0.13 0.03; Cu 1.72 -1.40 -2.19; Ta -3.14 0.70 0.88; Cu 0.20 -2.06 2.74; Ta -3.12 -1.31 -0.82"}, "moving_most_across_the_top": "Cu, 6.9 Å from the guest", "at_the_end": {"neighbours": {"Cu": {"count": 9, "shortest_Å": 2.65, "mean_Å": 3.01}, "Ta": {"count": 7, "shortest_Å": 2.89, "mean_Å": 3.25}}, "charge_e": 1.43, "volume_Å³": 14.4, "moment_μB": 0.0}, "jump_Å": 3.07, "neighbours_left_behind": 9, "other_atoms_that_moved_over_1_Å": ["Cu 3.2", "Cu 2.7", "Ta 1.9", "Cu 1.1", "Cu 1.1", "Ta 1.0"], "band": [[0.0, 0.0], [0.5, 0.28], [1.0, 0.35], [1.4, 0.56], [1.9, 0.62], [2.4, 1.1], [2.9, 1.43], [3.1, 1.46], [3.1], [3.1, 1.17], [3.1, 1.26]], "band's_warnings": ["neb_end_point"], "other_bands'_tops_eV": ["2.02 (unfinished)", "2.09 (unfinished)"], "moved_with_spin": false, "rise_in_the_cell's_pressure_from_start_to_top_GPa": 0.28}, "notes_on_the_results": {"doubts": ["The motion across the top is chiefly that of other atoms, so the barrier of the hopping atom's own step may differ."]}}, {"cell": 3, "took_the_site_of_a_host_atom": "Cu", "doubts": ["Some of these results are doubtful; see the notes after them."], "solution_energy_eV": {"r²SCAN": 0.88, "PBEsol": 0.85, "RPBE": 0.78}, "barrier_eV": {"r²SCAN": 0.57, "PBEsol": 0.53, "RPBE": 0.57}, "top_over_the_element_eV": {"r²SCAN": 1.44, "PBEsol": 1.38, "RPBE": 1.35}, "end_over_start_eV": {"r²SCAN": -0.86, "PBEsol": -0.91, "RPBE": -0.68}, "log10_of_the_hop's_rate_per_s": {"100 °C": {"r²SCAN": 5.2, "PBEsol": 5.8, "RPBE": 5.2, "spread": 0.6}, "400 °C": {"r²SCAN": 8.9, "PBEsol": 9.2, "RPBE": 8.9, "spread": 0.3}}, "in_r²SCAN": {"start's_distance_from_the_void_Å": 1.9, "at_the_start": {"neighbours": {"Cu": {"count": 9, "shortest_Å": 2.77, "mean_Å": 3.07}, "Ta": {"count": 9, "shortest_Å": 2.82, "mean_Å": 3.35}}, "charge_e": 1.43, "volume_Å³": 14.3, "moment_μB": 0.0, "atoms_near": "Cu 2.67 -0.72 -0.22; Cu 1.48 -0.09 -2.37; Ta 0.59 -0.49 2.71; Cu -0.62 -1.39 -2.38; Cu 1.26 -2.42 0.75; Ta -0.16 2.52 -1.48; Cu 1.56 2.51 0.49; Ta -2.42 0.59 -1.69; Cu -0.45 -2.99 -0.68; Ta -1.60 -2.22 1.61; Cu 2.69 0.87 1.66; Ta -0.25 2.36 2.29; Ta -2.29 2.31 0.54; Cu -3.46 -0.18 0.53; Cu -2.61 -2.19 -1.05; Ta -2.20 0.24 2.81"}, "host_atoms_displaced_over_1_Å_at_the_start": {"Cu": 7}, "rise_in_the_cell's_pressure_on_insertion_GPa": 3.65, "estimated_change_at_a_relaxed_volume_eV": {"solution_energy": -0.32, "barrier": -0.02}, "at_the_top": {"neighbours": {"Cu": {"count": 8, "shortest_Å": 2.62, "mean_Å": 2.8}, "Ta": {"count": 7, "shortest_Å": 2.78, "mean_Å": 3.31}}, "charge_e": 1.41, "volume_Å³": 13.8, "moment_μB": 0.0, "atoms_near": "Cu 1.34 2.10 0.79; Cu 1.56 -1.85 1.01; Cu -0.48 -2.65 -0.29; Cu 1.72 0.75 -2.00; Cu -0.26 -0.95 -2.59; Ta -1.82 1.38 -1.59; Ta -1.08 -1.47 2.30; Cu -2.34 -1.40 -1.13; Cu 2.95 0.06 0.24; Cu -2.86 0.57 0.72; Ta 1.18 0.37 2.84; Ta -1.45 2.94 0.83; Ta 0.58 3.22 -1.37"}, "moving_most_across_the_top": "Cu, 4.4 Å from the guest", "at_the_end": {"neighbours": {"Cu": {"count": 11, "shortest_Å": 2.64, "mean_Å": 2.96}, "Ta": {"count": 6, "shortest_Å": 3.06, "mean_Å": 3.36}}, "charge_e": 1.57, "volume_Å³": 14.1, "moment_μB": 0.0}, "jump_Å": 3.02, "neighbours_left_behind": 8, "other_atoms_that_moved_over_1_Å": ["Cu 3.2", "Cu 2.6", "Cu 1.8", "Cu 1.7", "Cu 1.6", "Cu 1.4", "Cu 1.4", "Cu 1.2", "Ta 1.1"], "band": [[0.0, 0.0], [0.4, 0.29], [0.7, 0.46], [0.9, 0.51], [1.0, 0.58], [1.2, 0.47], [1.5, 0.45], [2.0, 0.34], [2.4, -0.2], [2.7, -0.58], [3.0, -0.89]], "other_bands'_tops_eV": ["0.92 (unfinished)", "1.75 (unfinished)"], "moved_with_spin": false, "rise_in_the_cell's_pressure_from_start_to_top_GPa": 0.12}, "notes_on_the_results": {"doubts": ["The motion across the top is chiefly that of other atoms, so the barrier of the hopping atom's own step may differ."]}}], "run_times": ["a search for paths on the learned potential PET-MAD-S 1.6 (101 atoms): 3,950 s on 16 vCPUs (Intel Xeon).", "r²SCAN relaxations and elastic bands in our DFT code, for a guest in a void, 8 runs (101 atoms): 34 to 231 s each on one H100.", "searches for saddles and their ends with a learned potential, and not DFT, 6 runs (101 atoms): 2 to 85 s each on one shared H100.", "searches for lower electronic states, and single points in r²SCAN, PBEsol and RPBE, in our DFT code, 7 runs (100 to 101 atoms): 58 to 173 s each on one H100.", "r²SCAN relaxation of an element's crystal in our DFT code (2 atoms): 22 s on 8 vCPUs (AMD EPYC).", "PBEsol relaxation of an element's crystal in our DFT code (2 atoms): 14 s on 8 vCPUs (AMD EPYC).", "RPBE relaxation of an element's crystal in our DFT code (2 atoms): 13 s on 8 vCPUs (AMD EPYC).", "searches for lower electronic states, and single points in r²SCAN, PBEsol and RPBE, in our DFT code, 2 runs (100 atoms): 49 to 52 s each on one H200."]}